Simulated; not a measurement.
{"formula": "Pb3ZrTi2O9", "space_group": "Pmm2", "property": "band gap", "method": {"name": "HSE06, without phonons or spin–orbit coupling, but for the values that name the coupling", "program": "dft", "known_error": "In our tests on 25 oxides of early transition metals to which it gave 2 to 4 eV, HSE06 missed the measured gap, mostly an edge of absorption, by 0.4 eV on average, and was usually too wide."}, "notes": ["The change that spin–orbit coupling makes to the gap is from HSE06 made self-consistent with it.", "Coordinates of k are in the reciprocal axes of the conventional cell."], "values": {"band_gap_eV": 3.39, "gap_type": "indirect", "valence_top_at": "zone-boundary point k = (0, 0.5, 0)", "conduction_bottom_at": "zone-boundary point k = (0, 0, 0.5)", "least_direct_gap_eV": 3.62, "least_direct_gap_at": "zone-boundary point k = (0, 0.5, 0)", "band_gap_with_spin_orbit_eV": 3.24, "least_direct_gap_with_spin_orbit_eV": 3.59}, "structure": {"cell": {"a": 3.966, "b": 11.793, "c": 4.366}, "sites": [["Pb", "1a", 0, 0, 0], ["Pb", "2g", 0, 0.3251, 0.001], ["Zr", "1d", 0.5, 0.5, 0.5586], ["Ti", "2h", 0.5, 0.1622, 0.5511], ["O", "1b", 0, 0.5, 0.661], ["O", "1c", 0.5, 0, 0.6528], ["O", "1d", 0.5, 0.5, 0.1112], ["O", "2g", 0, 0.1626, 0.6436], ["O", "2h", 0.5, 0.163, 0.1515], ["O", "2h", 0.5, 0.3231, 0.6486]], "relaxed_in": "r²SCAN", "starting_structure": "a calculated one from the Materials Project"}, "ground_state": {"method": "r²SCAN", "program": "dft", "energy_above_hull_meV_per_atom": 23, "band_gap_eV": 2.46, "band_gap_with_spin_orbit_eV": 2.44, "magnetic_order": "none"}, "run_times": {"this_property": ["HSE06 single point with band energies, 2 runs (15 atoms): 34 s (18 k-points, bands at 2 k-points) and 67 s (50 k-points, bands at 5 k-points) on 16 vCPUs.", "HSE06+SOC single point with band energies (15 atoms, 18 k-points, bands at 2 k-points): 2.1 min on 16 vCPUs (AMD EPYC).", "Together these used 61 vCPU-minutes."]}}